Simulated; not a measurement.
{"formula": "MgZnTi2O6", "space_group": "R3", "property": "refractive index and optical absorption", "method": {"name": "r²SCAN by independent particles, moved to HSE06's gap, without excitons, local fields, phonons or spin–orbit coupling", "program": "dft", "known_error": "In our tests on 54 crystals with direct gaps over 1.2 eV, it missed the refractive index measured below the gap by 3% on average, while Abbe numbers were about a quarter too high, and absorption near the edge was often only half the measured."}, "notes": ["The onsets share the error of HSE06's gap. In our tests on 35 oxides of early transition metals to which it gave over 4 eV, HSE06's gap was always wider than the measured one, mostly an edge of absorption, by 1.0 eV on average.", "Coordinates of k are in the reciprocal axes of the conventional cell.", "The remaining notes are on the crystal's structure and ground state.", "In a wide-gap oxide of Ti, V, Nb, Ta, Mo or W, the gap in r²SCAN is typically 0 to 15% below the measured edge of absorption, by our tests."], "structure": {"cell": {"a": 5.06, "c": 13.89}, "sites": [["Mg", "3a", 0, 0, 0], ["Zn", "3a", 0, 0, 0.2847], ["Ti", "3a", 0, 0, 0.4995], ["Ti", "3a", 0, 0, 0.7895], ["O", "9b", 0.0167, 0.6482, 0.0669], ["O", "9b", 0.0399, 0.3506, 0.5592]], "relaxed_in": "r²SCAN", "starting_structure": "a calculated one from the Materials Project"}, "values": {"refractive_index_at_long_wavelengths": 2.12, "electronic_permittivity": 4.51, "refractive_index_at_589_nm": 2.18, "refractive_index_at_589_nm_by_polarisation": {"across c": 2.24, "along c": 2.06}, "birefringence_at_long_wavelengths": 0.156, "birefringence_at_589_nm": 0.173, "abbe_number": 28, "onset_of_direct_absorption_at_1_per_μm_eV": 5.05, "onset_above_band_gap_eV": 0.08, "onset_of_direct_absorption_at_10_per_μm_eV": 5.23, "direct_absorption_at_589_nm_per_μm": 0, "efficiency_of_an_ideal_solar_cell_0.5_μm_thick_by_direct_absorption_percent": 0.0}, "ground_state": {"method": "r²SCAN", "program": "dft", "energy_above_hull_meV_per_atom": 4, "magnetic_order": "none"}, "notes_on_the_results": {"notes": ["Every transition is moved up by 1.29 eV, which makes the least direct gap 5.03 eV, as in HSE06. The band gap in HSE06 is 4.98 eV, and without phonons nothing is absorbed between the two.", "The transition across r²SCAN's least direct gap, at a point near k = (0.02, 0.44, 0.34), is weak: its Kane energy 2|p|²/m is 0.08 eV, as a mean over polarisations (0.12 across c and 0.00 along c). The first transition at that point whose mean Kane energy is 1 eV or more lies 2.92 eV higher.", "The polarisations' onsets lie close together: their spread, from where one reaches 1 per μm to where all do, is 0.04 eV.", "Up to 12 eV, the mean ε₂, smoothed, has peaks of 6.9 at 5.8 eV and 8.4 at 8.6 eV."]}, "run_times": {"this_property": ["HSE06 single point with band energies (10 atoms, 4×4×4 k-mesh, bands at 5 k-points): 11 s on 16 vCPUs (AMD EPYC).", "r²SCAN single point with independent-particle optics, 2 runs (10 atoms, 196 k-points): 17 s (1 k-point for the optics, 27 empty bands) and 2.4 min (36 empty bands) on 4 vCPUs (AMD EPYC).", "Together these used 13 vCPU-minutes."]}}